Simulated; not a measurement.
{"formula": "MgGa2Sn", "space_group": "P4/mmm", "property": "relaxed structure and formation energy", "method": {"name": "r²SCAN", "program": "dft", "known_error": "On alloys and other crystals with few anions or none in our tests, it missed measured formation enthalpies by 0.05 eV per atom and volumes by 1.5% on average. Its competing phases and elements may have used any of our builds. Put on one zero, their energies agreed within 0.13 meV per atom in nine of ten, but about one magnetic run in fifty ended in another state."}, "notes": ["A learned potential took the relaxation's first steps, and DFT finished it. No distortion of lower symmetry was looked for, except any that an order of spins or orbitals brings, so the crystal may be unstable against one.", "The values with spin–orbit coupling rest on a further run, with no atom moved. All the others leave it out.", "The hull is built from a list of measured and predicted phases of these elements, in the same method. Most of those were relaxed by a learned potential and then loosely by DFT, which in a few left the potential's cell as it was.", "The states at the Fermi level are averaged over about 0.1 eV.", "The formation energy is relative to hcp Mg, α-Ga and grey Sn.", "Our list of phases has no other structure of this formula, so none was compared.", "r²SCAN puts grey tin, the reference for Sn, about 0.1 eV per atom too far below white tin, the metal (against the real difference in Mehl et al., arXiv:2010.07168). So a metal's formation energy can be about 0.1 eV too high for each Sn atom, as our fit to measured intermetallics also finds, with a wide scatter. That changes its energy above the hull only where elemental Sn is a competing phase."], "structure": {"cell": {"a": 4.447, "c": 4.157}, "sites": [["Mg", "1a", 0, 0, 0], ["Ga", "2e", 0, 0.5, 0.5], ["Sn", "1c", 0.5, 0.5, 0]], "relaxed_in": "r²SCAN", "before_relaxation": {"source": "a calculated one from the Alexandria database", "space_group": "P4/mmm", "cell": {"a": 4.42, "c": 4.333}, "sites": [["Mg", "1a", 0, 0, 0], ["Ga", "2e", 0, 0.5, 0.5], ["Sn", "1c", 0.5, 0.5, 0]]}}, "values": {"formation_energy_eV_per_atom": 0.031, "energy_above_hull_meV_per_atom": 146, "cohesive_energy_eV_per_atom": 2.63, "band_gap_eV": 0.0, "states_at_fermi_level_per_eV_per_atom": 0.38, "unenhanced_sommerfeld_coefficient_mJ_per_K2_per_mol_of_atoms": 0.91, "density_g_per_cm3": 5.71, "volume_Å3_per_atom": 20.55, "magnetic_order": "none", "formation_energy_with_spin_orbit_eV_per_atom": 0.032, "band_gap_with_spin_orbit_eV": 0.0, "states_at_fermi_level_with_spin_orbit_per_eV_per_atom": 0.38, "dimensions_of_bonding": 3, "is_polar": false, "nearest_neighbours_Å": {"Ga–Sn": 3.04, "Mg–Ga": 3.04}, "neighbours": {"Mg": "8 Ga at 3.04 Å and 4 Sn at 3.14 Å [cuboctahedron]", "Ga": "4 Mg at 3.04 Å, 4 Sn at 3.04 Å and 4 Ga at 3.14 Å [cuboctahedron]", "Sn": "8 Ga at 3.04 Å and 4 Mg at 3.14 Å [cuboctahedron]"}, "lowest_mixture_of_other_formulas": [{"formula": "Mg2Ga5", "space_group": "I4/mmm", "share_of_atoms": 0.7, "formation_energy_eV_per_atom": -0.137, "structure_is_from": "the Materials Project"}, {"formula": "Sn", "share_of_atoms": 0.225}, {"formula": "Mg2Sn", "space_group": "Fm-3m", "share_of_atoms": 0.075, "formation_energy_eV_per_atom": -0.26, "structure_is_from": "the Materials Project"}], "energy_above_that_mixture_meV_per_atom": 146}, "notes_on_the_results": {"notes": ["No moments survive from a start with parallel spins."]}, "run_times": {"relaxation_and_ground_state": ["The learned potential PET-MAD, first guess at the structure, which DFT may not use (4 atoms): 9 s on 4 vCPUs (AMD EPYC).", "r²SCAN single point, 3 runs (4 atoms): from 6 s (108 k-points, spin-polarised) to 7 s (384 k-points, spin-polarised, light settings) on 4 vCPUs (AMD EPYC), summing to 19 s.", "r²SCAN relaxation (4 atoms, 432 k-points, 7 steps): 12 s on 4 vCPUs (AMD EPYC).", "r²SCAN relaxation (4 atoms, 2,592 k-points, 6 steps): 11 s on 16 vCPUs (AMD EPYC).", "r²SCAN single point with band energies (4 atoms, 588 k-points, bands at 249 k-points): 10 s on 4 vCPUs (AMD EPYC).", "r²SCAN single point with density of states (4 atoms, 2,000 k-points): 14 s on 4 vCPUs (AMD EPYC).", "r²SCAN+SOC single point with density of states (4 atoms, 2,000 k-points): 15 s on 16 vCPUs (AMD EPYC).", "Together these used 11 vCPU-minutes."]}}